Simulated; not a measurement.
{"property": "capture of carriers at a defect's level", "host": "wurtzite GaN", "formula": "GaN", "space_group": "P6_3mc", "defect": "Ca on a site of Ga next to Ca on a site of Ga", "symbol": "Ca_Ga–Ca_Ga", "level": "(0/-1)", "series": ["Capture at the levels of Ca_Ga–Ca_Ga in wurtzite GaN", "Capture at the (0/-1) level of Ca_Ga in wurtzite GaN, alone and with a neighbouring defect"], "method": "Every value is calculated by DFT, and not measured, in our plane-wave PAW DFT code. Each is under its method's name: the screened hybrid HSE06; DD-r²SCAN, which is r²SCAN with a share of 1/ε∞ = 0.184 of unscreened exact exchange; the middle-range hybrid HISS; or plain r²SCAN, whose gap is too narrow. The cell has 156 sites, on r²SCAN's lattice, with one mean-value k-point and smooth cutoffs centred on 480 eV (HSE06 and HISS) and 510 eV (DD-r²SCAN and r²SCAN). Each charge's start came from a search of many sites, shapes and spins in r²SCAN and HSE06, on an earlier build. HSE06 relaxed those starts. To find two states that a downhill path joins, one charge's structure is then given the other charge and relaxed. Each method relaxed both states at those spins, and followed each along the line through the minima, with closed shells kept unpolarised. Lower electronic states were searched for at both minima's structures, and not at the other points. The points take a looser SCF tolerance than the default, which moved a test's energy by under 0.2 meV. Where the carrier leaves its orbital on the defect, the difference of the two curves is extended as a straight line. Levels have Kumagai and Oba's correction (Phys. Rev. B 89, 195205), and count from that method's own band edges. The ions beyond the cell are added, as a second vibration that a point charge displaces, to the relaxation energies, Huang–Rhys factors, light, barriers and cross-sections. Cross-sections follow Alkauskas, Yan and Van de Walle (Phys. Rev. B 90, 075202), on each method's anharmonic curves. All take HSE06's electron–phonon coupling with the bands within 26 meV of the edge, uncorrected for the cell's charge, and a point charge's Sommerfeld factor at HSE06's harmonic mean mass. That analysis is by our own code. There is no spin–orbit coupling, dispersion term, vibrational entropy or narrowing of the gap by vibrations.", "lab_check": {"result": "This kind missed most of the marks that were set before it was compared with measurements. Only its levels passed. The figures are HSE06's, mostly for Si, Ge and GaN, and no gate oxide or silicon nitride was checked.", "levels": "Passed in HSE06 and DD-r²SCAN, and missed in the other two. 55 of 57 were found, and missed by 0.13 eV on average (10% of the gap), and by up to 0.67. DD-r²SCAN's missed by 0.13, HISS's by 0.18 and r²SCAN's by 0.28. Differences within a host missed by 0.14 eV, which is 90% of their mean size, though those over 0.2 eV had the right sign in 93% of pairs. The only three in oxides (Ga₂O₃ and ZnO) were all about 0.4 eV too shallow (34 to 71% of their depth). HSE06's gaps of GaN and AlN are 8% too narrow, and the other hybrids' 5 to 16% too wide. Oxides' gaps may be further off.", "relaxation_energies": "Missed. 20 were too large by 0.17 eV on average (53% of the measured mean), as an offset and not a factor, and the other hybrids' were larger still. In GaN about 0.07 eV of that comes from how the measured ones are defined. Changes within a host were good to 28%, and those over 0.1 eV had the right sign in 96% of pairs. Ten phonon energies were 37% too low, largely as they leave out the ions beyond the cell.", "light": "Missed. All 16 energies were too low, by 0.45 eV on average (17%; DD-r²SCAN's missed by 12% and HISS's by 11%) and by up to 1.3 in ZnO, though changes over 0.2 eV within a host all had the right sign. Ten widths in GaN were within 11% on average, but their order was unreliable.", "cross_sections": "Missed badly. 30 of 44 got a value. The 16 that release under three times their relaxation energy were off by a median factor of 10, and by up to 10⁵. The other 14 were off by a median factor of about 6,000, and by up to 10¹⁰ or more, nearly all too low, as were all 7 at attractive centres.", "barriers": "Missed. The cross-sections' own had a value for only 11, which missed by 0.02 eV on average, or as much as their size. Of the 16 classical barriers on the curves, 8 were under 0.1 eV, and the rest were 0.12 to 2.3 eV. So a high barrier or a small cross-section here doesn't show that the real capture is slow."}, "known_error": "A random sample, of 69 levels of 25 defects, was repeated in HSE06 in a cell about twice as large, at one k-point. In gaps over 2 eV the levels moved by 0.3% of the gap on average, the relaxation energies by 1.5% of their mean and the barriers by 5% of theirs. In narrower gaps those were 1.3%, 7% and 27%, the last mostly in a few cases. Cross-sections typically moved under twofold, but at worst by over 10⁵ (in Ge). By the later, fuller set of those repeats, about one in nine distances between the minima, and one in seven Huang–Rhys factors, moved by 10% or more. Searching 26 crossings in all coordinates changed their barriers by about 20% of their mean, and lowered 5 by over 0.1 eV. In a small cell, VASP's HSE06 repeated 172 sums of the two relaxation energies to 0.3% of their mean in the wider gaps, and to 0.5% in the narrower. In one more it ended in another electronic state, and was 55% higher. A barrier that rests on an extended curve is rough. Searching 61 defects again, with three times the random moves, found a lower state at 7 of their 183 stable charges (4%).", "definitions": "Q is the mass-weighted distance along the straight line from the higher charge's minimum (x = 0) to the lower's (x = 1). A charge's relaxation energy is its energy at the other's structure above its own minimum. Its phonon energy is from the cell's curvature along Q about that minimum, and its Huang–Rhys factor counts the phonons in its relaxation. A barrier on the curves is the least classical energy at which the two states meet, with the carrier at its band's edge. Tunnelling or a crossing off the line can make a real activation energy far lower, and a repulsive centre's field adds to it. Marcus's is (released − λ)²/4λ, for the mean relaxation energy λ, where the two are within twofold. A capture is inverted if it releases more than the final charge's relaxation energy. Light's energies are vertical ones, between the level and that band's edge. They're given where they lie in the gap and both charges keep the carrier on the defect, and don't show that it glows. A width is at half height, for a Gaussian. It takes one vibration along the line for all those in the cell, and so is narrower than they would give wherever soft and stiff ones both take part. A cross-section is for direct capture by many phonons alone, into one final structure, and is the coefficient over √(3kT/m), with the density-of-states mass. It leaves out capture through excited or hydrogen-like states, other vibrations, Auger capture and light, so a real one can be far larger. The carrier is taken to be in its band, though many oxides trap holes by themselves. A host's atom between the sites, with an empty site beside it, has sometimes just swung aside by about 1 Å, with its bonds whole. A small v is a vacancy.", "notes_with_values_in_HSE06_unless_they_name_another_method": ["Some of these results are doubtful; see the notes after them."], "band_gap_eV": {"HSE06": 3.21, "DD-r²SCAN": 3.69, "HISS": 4.06, "r²SCAN": 2.36}, "level_above_valence_band_eV": {"HSE06": 0.48, "DD-r²SCAN": 0.76, "HISS": 0.83, "r²SCAN": 0.17}, "distance_between_the_minima_u½Å": {"HSE06": 2.16, "DD-r²SCAN": 2.21, "HISS": 2.26, "r²SCAN": 0.7}, "longest_move_of_an_atom_Å": {"HSE06": 0.15, "DD-r²SCAN": 0.15, "HISS": 0.15, "r²SCAN": 0.05}, "part_of_each_relaxation_energy_from_ions_beyond_the_cell_eV": 0.14, "states": [{"charge": 0, "net_spin_μB": 2, "structure_in_HSE06": "One Ca lies on a 4-fold site of Ga, with 4 N at 2.21 to 2.23 Å. One Ca lies on a 4-fold site of Ga, with 5 N at 2.19 to 2.86 Å. Those two atoms are 3.30 Å apart.", "relaxation_is_a_rough_one_from_an_extended_curve_in": "HSE06 and DD-r²SCAN", "relaxation_energy_eV": {"HSE06": 0.46, "DD-r²SCAN": 0.56, "HISS": 0.71, "r²SCAN": 0.17}, "phonon_energy_meV": {"HSE06": 27, "DD-r²SCAN": 29, "HISS": 31, "r²SCAN": 20}, "Huang_Rhys_factor": {"HSE06": 13.0, "DD-r²SCAN": 16.0, "HISS": 20.0, "r²SCAN": 2.9}}, {"charge": -1, "net_spin_μB": 1, "structure_in_HSE06": "One Ca lies on a 4-fold site of Ga, with 4 N at 2.20 to 2.24 Å. One Ca lies on a 4-fold site of Ga, with 5 N at 2.20 to 2.94 Å. Those two atoms are 3.25 Å apart.", "relaxation_energy_eV": {"HSE06": 0.64, "DD-r²SCAN": 0.69, "HISS": 0.78, "r²SCAN": 0.19}, "phonon_energy_meV": {"HSE06": 31, "DD-r²SCAN": 31, "HISS": 33, "r²SCAN": 29}, "Huang_Rhys_factor": {"HSE06": 18.0, "DD-r²SCAN": 19.0, "HISS": 21.0, "r²SCAN": 3.3}}], "electron_capture": {"reaction": "Ca_Ga–Ca_Ga(0) + e⁻ → Ca_Ga–Ca_Ga(-1)", "centre": "neutral", "energy_released_eV": {"HSE06": 2.74, "DD-r²SCAN": 2.93, "HISS": 3.23, "r²SCAN": 2.19}, "barrier_rests_on_an_extended_curve_in": "HSE06, DD-r²SCAN, HISS and r²SCAN", "barrier_on_the_curves_eV": {"r²SCAN": "over 2.5"}, "Marcus's_barrier_eV": {"HSE06": 2.15, "DD-r²SCAN": 2.12, "HISS": 2.07, "r²SCAN": "over 2.5"}, "emitted_light_eV": {"HSE06": 2.09, "DD-r²SCAN": 2.24, "HISS": 2.45, "r²SCAN": 2.0}, "its_width_at_0_K_eV": {"HSE06": 0.4, "DD-r²SCAN": 0.41, "HISS": 0.43, "r²SCAN": 0.29}, "absorbed_light_that_frees_the_carrier_eV": {"HISS": 3.94, "r²SCAN": 2.36}, "doubts_on_the_cross_section": "In HSE06 the capture releases over three times its relaxation energy, where one vibration gives far too little, and other routes usually take over. The coupling along the line is very weak, as it is where symmetry forbids it, so other vibrations, or a band just past the edge, may carry the capture.", "direct_multiphonon_cross_section_at_300_K_cm²": {"HSE06": "under 1e-24", "DD-r²SCAN": "under 1e-24", "HISS": "under 1e-24", "r²SCAN": "under 1e-24"}, "in_HSE06": {"coupling_eV_per_u½Å": 0.0, "coupling_taken_at": "Ca_Ga–Ca_Ga(0)", "Sommerfeld_factor_at_300_K": 1.0}}, "hole_capture": {"reaction": "Ca_Ga–Ca_Ga(-1) + h⁺ → Ca_Ga–Ca_Ga(0)", "centre": "attractive", "energy_released_eV": {"HSE06": 0.48, "DD-r²SCAN": 0.76, "HISS": 0.83, "r²SCAN": 0.17}, "barrier_rests_on_an_extended_curve_in": "HSE06, DD-r²SCAN and HISS", "barrier_on_the_curves_eV": {"HSE06": 0.0, "DD-r²SCAN": 0.02, "HISS": 0.01, "r²SCAN": 0.0}, "Marcus's_barrier_eV": {"HSE06": 0.0, "DD-r²SCAN": 0.01, "HISS": 0.0, "r²SCAN": 0.0}, "emitted_light_eV": {"HISS": 0.12}, "absorbed_light_that_frees_the_carrier_eV": {"HSE06": 1.12, "DD-r²SCAN": 1.45, "HISS": 1.61, "r²SCAN": 0.37}, "doubts_on_the_cross_section": "A value over 3.2e-14 cm² passes what s-wave scattering allows at 300 K, so it only shows that the capture is very fast.", "direct_multiphonon_cross_section_at_300_K_cm²": {"HSE06": 3.2e-13, "DD-r²SCAN": 1.8e-13, "HISS": 2.5e-13, "r²SCAN": 4.8e-14}, "its_range_among_the_hybrids_in_decades": 0.2, "in_HSE06": {"coupling_eV_per_u½Å": 0.037, "coupling_taken_at": "Ca_Ga–Ca_Ga(0)", "Sommerfeld_factor_at_300_K": 12.0, "coefficient_at_300_K_cm³_per_s": 3.2e-06, "cross_section_cm²": {"150 K": 6.9e-13, "450 K": 1.9e-13}, "its_activation_energy_near_300_K_eV": -0.03}}, "agreement_between_methods": {"the_level_lies": {"in the gap's lower half": "HSE06, DD-r²SCAN, HISS and r²SCAN"}, "the_lower_barrier_on_the_curves_is": {"the hole's": "HSE06, DD-r²SCAN, HISS and r²SCAN"}, "the_electron's_capture_is": {"inverted": "HSE06, DD-r²SCAN, HISS and r²SCAN"}, "the_hole's_capture_is": {"inverted": "HSE06, DD-r²SCAN, HISS and r²SCAN"}, "range_of_λ_among_the_hybrids_as_percent_of_its_mean": 30}, "atoms_in_HSE06": {"orbital_that_takes_the_carrier": "By Löwdin's projections at x = 0.5 and one k-point, which can make like atoms differ, it has 56% on N7 (mostly p), 7% on N10 (mostly p) and 6% on N11 (mostly p), and 8% on the half of the atoms that is furthest from the defect.", "bonds_and_near_distances_that_change_most_Å_from_0_to_-1": ["N7–Ga1 2.002 → 1.919", "N8–Ca2 2.859 → 2.935", "Ga2–N7 1.983 → 1.908", "N7–Ga3 1.983 → 1.909", "N8–Ga1 1.949 → 1.987", "N9–Ga2 1.928 → 1.964"], "columns": "atom | place at x = 0, in Å from the defect's middle | move to x = 1, in Å | moments at x = 0 and 1, in μB | Bader charges likewise", "nearest_atoms": ["Ca1 | 0.74 0.42 1.42 | 0.01 0.01 -0.07 | 0.07 0.06 | 1.46 1.46", "Ca2 | -0.74 -0.42 -1.42 | -0.09 -0.06 0.07 | 0.09 0.03 | 1.46 1.45", "N6 | -1.13 -0.65 0.84 | -0.02 -0.01 0.07 | 0.71 0.71 | -1.33 -1.33", "N7 | 1.16 0.66 -1.89 | -0.12 -0.07 0.07 | 0.66 0.00 | -1.34 -1.76", "N8 | -0.80 -0.46 -4.27 | 0.00 0.00 -0.01 | 0.01 0.00 | -1.69 -1.70", "Ga1 | 0.85 0.49 -3.85 | 0.00 0.00 0.13 | 0.02 0.00 | 1.66 1.67", "Ga2 | 2.55 -0.54 -1.15 | -0.06 0.07 -0.04 | 0.02 0.00 | 1.67 1.68", "Ga3 | 0.81 2.47 -1.14 | 0.02 -0.09 -0.04 | 0.02 0.00 | 1.67 1.68", "N9 | 2.36 -2.34 -1.81 | 0.01 0.01 0.00 | 0.00 0.00 | -1.69 -1.69", "N10 | 4.04 0.47 -1.82 | 0.02 -0.01 0.01 | 0.06 0.00 | -1.66 -1.69", "N11 | 2.42 3.26 -1.82 | 0.01 0.02 0.01 | 0.06 0.00 | -1.66 -1.69"]}, "curves_in_HSE06": {"columns": "x | Q in u½Å | the cell's energy in eV above its own minimum, of Ca_Ga–Ca_Ga(0) | of Ca_Ga–Ca_Ga(-1). Brackets mark a point that the curve leaves out, as one charge's electrons are changing their state there or before it, and a dash one that wasn't obtained.", "points": ["-2.48 | -5.34 | 2.588 | –", "-1.81 | -3.89 | 1.393 | –", "-1.18 | -2.55 | 0.601 | –", "-0.60 | -1.29 | 0.153 | (1.085)", "0.00 | 0.00 | 0.000 | 0.500", "0.25 | 0.54 | 0.025 | 0.284", "0.50 | 1.08 | 0.094 | 0.128", "0.75 | 1.62 | 0.191 | 0.032", "1.00 | 2.16 | (0.269) | 0.000", "1.52 | 3.28 | (0.457) | 0.144", "2.06 | 4.44 | (0.918) | 0.605", "2.61 | 5.62 | – | 1.403", "3.18 | 6.86 | – | 2.601"]}, "host_crystal": {"primitive_cell_Å": ["3.1839 0.0000 0.0000", "-1.5920 2.7574 0.0000", "0.0000 0.0000 5.1846"], "supercell_matrix": [[3, -1, 1], [-2, -3, 2], [1, -2, -2]], "nearest_image_Å": 12.6, "means_over_directions_in_r²SCAN": {"optical_permittivity": 5.43, "static_permittivity": 9.95, "mean_longitudinal_optical_phonon_meV": 91}, "masses_of_one_band_and_valley_in_HSE06": {"electron": {"density_of_states": 0.2, "harmonic_mean": 0.2}, "hole": {"density_of_states": 1.4, "harmonic_mean": 0.51}}}, "notes_on_the_results": {"notes_with_values_in_HSE06_unless_they_name_another_method": ["Ca_Ga–Ca_Ga(0) is never the lowest charge (a negative U), by at least 0.05 eV: +1 and -1 are equal at 0.52 eV from the valence band's edge."]}, "run_times": ["HSE06 relaxation and search for lower electronic states in our DFT code, 3 runs (156 atoms): 28 to 33 s each on one H100.", "HSE06 in our DFT code: both charges' relaxations, the points of both curves, and the searches for lower electronic states (156 atoms): 214 s on one H100.", "HSE06 relaxation of the perfect supercell, and band edges in the primitive cell, in our DFT code (156 atoms): 19 s on one H200.", "HSE06 electron–phonon couplings with the band edges in our DFT code (156 atoms): 170 s on one H100.", "DD-r²SCAN in our DFT code: both charges' relaxations, the points of both curves, and the searches for lower electronic states (156 atoms): 264 s on one H100.", "DD-r²SCAN relaxation of the perfect supercell, and band edges in the primitive cell, in our DFT code (156 atoms): 17 s on one H200.", "HISS in our DFT code: both charges' relaxations, the points of both curves, and the searches for lower electronic states (156 atoms): 303 s on one H100.", "HISS relaxation of the perfect supercell, and band edges in the primitive cell, in our DFT code (156 atoms): 28 s on one H200.", "r²SCAN in our DFT code: both charges' relaxations, the points of both curves, and the searches for lower electronic states (156 atoms): 1,013 s on 32 vCPUs (Intel Xeon 6975P-C).", "r²SCAN relaxation of the perfect supercell, and band edges in the primitive cell, in our DFT code (156 atoms): 12 s on one H200."]}